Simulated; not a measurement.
{"formula": "CsRb2CeF6", "space_group": "P2_1/c", "property": "effective masses", "method": {"name": "r²SCAN+U without spin–orbit coupling or phonons, as the bare bands' conductivity masses, averaged over each edge's carriers at 300 K", "program": "The DFT code and BoltzTraP2 26.3.1"}, "notes": ["A carrier's mass is the harmonic mean over directions.", "The distance to the next band is the least at one k-point, among the states within 0.1 eV of the edge.", "A density-of-states mass is that of one band with both spins which would hold as many carriers.", "The moments are held in their order, which a real crystal may have lost at 300 K. Another order, even of nearly the same energy, can halve or double a heavy mass.", "Values are capped at 50 mₑ. A heavier mass is only rough, and the interpolation's noise can make it far too light.", "These masses can depend strongly on the U, and with the same U two codes differed by a quarter in one of our tests. Real carriers in such a crystal may hop as small polarons, which are left out.", "The remaining notes are on the crystal's structure and ground state.", "In our tests on UO₂, CeO₂ and CeF₃, the gap in r²SCAN+U was about 1 to 3 eV too narrow (against the measured gaps in Chen and Kaltsoyannis, J. Phys. Chem. C 126, 11426, 2022; Lukens et al., Chemical Science, 2023; and Itoh et al., Journal of Luminescence, 2009).", "r²SCAN+U can choose the wrong magnetic order, or give one to a crystal that really has none."], "caution": "Some of these results are doubtful; see the notes after them.", "structure": {"cell": {"a": 6.777, "b": 7.178, "c": 11.56, "beta": 123.78}, "sites": [["Cs", "2a", 0, 0, 0], ["Rb", "4e", 0.2169, 0.0428, 0.7297], ["Ce", "2d", 0.5, 0, 0.5], ["F", "4e", 0.1792, 0.1564, 0.4697], ["F", "4e", 0.2412, 0.7498, 0.3988], ["F", "4e", 0.4126, 0.0989, 0.2865]], "relaxed_in": "r²SCAN+U (U = 1 eV on Ce)", "starting_structure": "a calculated one from the Alexandria database"}, "values": {"electron_mass_mₑ": 0.58, "electron_masses_by_direction_mₑ": {"at 20° from the normal to the bc plane": 0.56, "along [10−1]": 0.57, "along b": 0.61}, "electron_density_of_states_mass_mₑ": 0.45, "effective_density_of_conduction_states_at_300_K_per_cm3": 7.6e+18, "conduction_bottom_at": "Γ", "distance_to_the_next_conduction_band_of_its_spin_eV": 0.18, "distance_to_the_conduction_bottom_of_the_other_spin_eV": 0.02, "hole_mass_mₑ": "over 50", "hole_masses_by_direction_mₑ": {"at 12° from [10−1]": "over 50", "along b": "over 50", "at 22° from [101]": "over 50"}, "hole_density_of_states_mass_mₑ": 28, "effective_density_of_valence_states_at_300_K_per_cm3": 3.7e+21, "valence_top_at": "Γ", "distance_to_the_next_valence_band_of_its_spin_eV": 0.0, "distance_to_the_valence_top_of_the_other_spin_eV": "over 3"}, "ground_state": {"method": "r²SCAN+U", "program": "dft", "energy_above_hull_meV_per_atom": 30, "magnetic_order": "ferromagnetic", "kind_of_order_is_decided_in_this_method": false}, "notes_on_the_results": {"notes": ["Holes, whose edge lies at Γ: 6800 mₑ at 12° from [10−1], 13000 along b and 19000 at 22° from [101], with a harmonic mean of 11000. Their density-of-states mass, that of one band with both spins which would hold as many carriers as all their valleys do, is 28.1 mₑ. Two bands of one spin meet at the edge, to within 5 meV. The other spin's edge lies about 4.57 eV lower.", "The gap of these bands, 2.07 eV, is well under HSE06's, 3.58, so their edges may be other states than the real ones, or have other shapes.", "The conduction band may be cerium's 4f, which r²SCAN misplaces.", "The interpolation failed our checks on a uniform k-mesh of 120 points, so these masses are from one of 288, with any finer points near the band edges.", "The remaining notes are on the crystal's structure and ground state.", "The magnetic order is undecided, since the lowest states are too close to rank with confidence."], "on_the_method": {"known_error": "We have no test on magnets or on bands as narrow as its holes', whose masses depend strongly on the functional and the U, and whose real carriers often hop as small polarons."}}, "run_times": {"this_property": ["r²SCAN+U single point with band energies, 11 runs (20 atoms, 96 k-points, spin-polarised): from 74 s (bands at 39 k-points) to 10 min (bands at 320 k-points) on 16 vCPUs, summing to 41 min.", "BoltzTraP2, band interpolation and Boltzmann transport, 2 runs (20 atoms, 10 bands): 4 s (261 irreducible k-points) and 10 s (933 irreducible k-points) on 4 vCPUs (AMD EPYC).", "Together these used 11 vCPU-hours."]}}